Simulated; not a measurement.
{"series": "Ru(C2H4)F4* → RuF4* + C2H4*, on the clean faces of conductors", "what_changes": "the face", "about": "These values are gathered from the members' own records, and the series may have further members that aren't given here. A pair of members is compared in the methods that have both. The methods disagree on it if two put it in opposite orders, each by more than any stated margin, and it's otherwise too close to tell if one is within that margin. Signs are counted likewise. A percentage is null where the mean size is within the margin. Agreement between methods doesn't show that they're right.", "quantities": [{"quantity": "the reaction's energy, in eV", "methods_and_checks": ["Plane-wave PAW DFT. rev-vdW-DF2 made the structures and vibrations, from starts that learned potentials proposed, and r²SCAN+rVV10, optB88-vdW and RPBE are single points on those structures. optB88-vdW is close kin to rev-vdW-DF2, so their agreement shows little, and RPBE has no dispersion, so it binds large fragments too weakly. A star marks what is adsorbed. Each fragment is alone in its cell on a clean face, where a film that grows is crowded and rough. Energies are electronic, with no zero-point energy unless they say so. Against 9 binding energies of H, O and small molecules on Ru, Rh and Ir, derived from measurements, the mean absolute error was 0.33 eV (29% of the mean size) in rev-vdW-DF2, 0.49 (43%) in r²SCAN+rVV10, 0.33 (29%) in optB88-vdW and 0.29 (25%) in RPBE. In rev-vdW-DF2, all of them were too strong. RPBE's error is mostly that of NH₃ and two alkanes, which it binds too weakly or not at all. In rev-vdW-DF2, 7 differences between them of over 0.2 eV (0.61 on average) were 25% off, and 100% had the right sign. So rev-vdW-DF2 missed our pass mark (0.2 eV and 25%, with differences under 50% off and 85% right in sign). Trends between faces are barely tested. No measured case had a halogen, a precursor or a large ligand, or was on Mo or a compound. In all 26 whole reactions that were checked against tabulated enthalpies (of metal halides, carbonyls and RuO₄), all four methods put the way from the gaseous precursor to the film too far uphill, by a mean 1.6 to 1.9 eV a molecule (47% to 57% of the mean size). Their spread doesn't show this error, and how it's shared among the steps is unknown."], "members": [{"member": "Ru(0001)", "rev-vdW-DF2": -0.28, "r²SCAN+rVV10": -0.29, "optB88-vdW": -0.13, "RPBE": 0.11}, {"member": "RuAl(100)", "rev-vdW-DF2": 0.26, "r²SCAN+rVV10": 0.56, "optB88-vdW": 0.19, "RPBE": 0.2}, {"member": "RuAl(110)", "note": "RuF4* has a moment, but r²SCAN+rVV10 would make the whole slab a magnet. So that method ran without spin, and its energy includes rev-vdW-DF2's change with spin, of -0.00 eV.", "rev-vdW-DF2": -0.56, "r²SCAN+rVV10": -0.53, "optB88-vdW": -0.41, "RPBE": -0.33}], "agreement": {"margin": 0.05, "all methods but RPBE": {"on_each_member's_sign": {"agree": 3, "disagree": 0}, "on_each_pair's_order": {"agree": 3, "disagree": 0}}, "all methods": {"on_each_member's_sign": {"agree": 2, "disagree": 1}, "on_each_pair's_order": {"agree": 3, "disagree": 0}}, "r²SCAN+rVV10 against rev-vdW-DF2": {"on_each_member's_sign": {"agree": 3, "disagree": 0}, "on_each_pair's_order": {"agree": 3, "disagree": 0}, "mean_difference": 0.107, "mean_absolute_difference_as_percent_of_the_mean_size": 30.9, "mean_absolute_difference_in_changes_between_members_as_percent_of_their_mean_size": 37.8}, "optB88-vdW against rev-vdW-DF2": {"on_each_member's_sign": {"agree": 3, "disagree": 0}, "on_each_pair's_order": {"agree": 3, "disagree": 0}, "mean_difference": 0.0767, "mean_absolute_difference_as_percent_of_the_mean_size": 33.6, "mean_absolute_difference_in_changes_between_members_as_percent_of_their_mean_size": 26.8}, "RPBE against rev-vdW-DF2": {"on_each_member's_sign": {"agree": 2, "disagree": 1}, "on_each_pair's_order": {"agree": 3, "disagree": 0}, "mean_difference": 0.187, "mean_absolute_difference_as_percent_of_the_mean_size": 61.8, "mean_absolute_difference_in_changes_between_members_as_percent_of_their_mean_size": 54.9}}}, {"quantity": "the barrier, as the rise from the reactants to the highest of them, the top and the products, in eV", "methods_and_checks": ["Plane-wave PAW DFT. rev-vdW-DF2 made the structures and vibrations, from starts that learned potentials proposed, and r²SCAN+rVV10, optB88-vdW and RPBE are single points on those structures. optB88-vdW is close kin to rev-vdW-DF2, so their agreement shows little, and RPBE has no dispersion, so it binds large fragments too weakly. A star marks what is adsorbed. Each fragment is alone in its cell on a clean face, where a film that grows is crowded and rough. Energies are electronic, with no zero-point energy unless they say so. Against 15 barriers of small molecules on Ru, Rh, Ir and NiAl, derived from measurements (three are those of functionals that match molecular beams, one of them RPBE), the mean absolute error was 0.41 eV (46% of the mean size) in rev-vdW-DF2, 0.50 (55%) in r²SCAN+rVV10, 0.35 (39%) in optB88-vdW and 0.16 (18%) in RPBE. On average rev-vdW-DF2 put the 7 from the gas 0.56 eV (77%) too low, the 5 splittings on the surface 0.29 eV (31%) too low and the 3 recombinations 0.28 eV (22%) too high. In rev-vdW-DF2, 29 differences between them of over 0.2 eV (0.87 on average) were 58% off, and 86% had the right sign. So rev-vdW-DF2 missed our pass mark (0.2 eV and 25%, with differences under 50% off and 85% right in sign). RPBE met it. Trends between faces are barely tested. No measured case had a halogen, a precursor or a large ligand, or was on Mo or a silicide. In all 26 whole reactions that were checked against tabulated enthalpies (of metal halides, carbonyls and RuO₄), all four methods put the way from the gaseous precursor to the film too far uphill, by a mean 1.6 to 1.9 eV a molecule (47% to 57% of the mean size). Their spread doesn't show this error, and how it's shared among the steps is unknown."], "members": [{"member": "Ru(0001)", "r²SCAN+rVV10": 0.69, "optB88-vdW": 0.83, "RPBE": 0.92}, {"member": "RuAl(100)", "note": "On the lowest proposed path DFT couldn't converge this step's saddle, so the barrier is only an estimate, which may be too high or too low.", "rev-vdW-DF2": 1.04, "r²SCAN+rVV10": 1.19, "optB88-vdW": 0.99, "RPBE": 0.79}, {"member": "RuAl(110)", "note": "On the lowest proposed path DFT couldn't converge this step's saddle, so the barrier is only an estimate, which may be too high or too low. RuF4* has a moment, but r²SCAN+rVV10 would make the whole slab a magnet. So that method ran without spin, and its energy includes rev-vdW-DF2's change with spin, of -0.00 eV. The top has a moment, but r²SCAN+rVV10 would make the whole slab a magnet. So that method ran without spin, and its energy includes rev-vdW-DF2's change with spin, of -0.00 eV.", "r²SCAN+rVV10": 0.74, "optB88-vdW": 0.61, "RPBE": 0.55}]}]}